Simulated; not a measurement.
{"formula": "NaBaSbS3", "space_group": "P2_1/c", "property": "Seebeck coefficient against doping and temperature", "of": {"carriers": "electrons"}, "method": {"name": "Boltzmann equation at a constant relaxation time, on HSE06's bands with spin–orbit coupling, as our own script fitted them to its levels and r²SCAN's", "program": "The DFT code and BoltzTraP2 26.3.1", "known_error": "In our only tests with gaps over 1 eV in r²SCAN, on three oxides and TiCoSb, whose gaps reach 2.2 eV, it fell short of all 14 measured coefficients, typically by a third. Our checks add no k-points between the lines that a note describes, so a value can occasionally be off by several times what they show, above all where many bands cross near an edge, as in a supercell."}, "notes": ["Each mass is that of one parabolic band with as many electrons and the same conductivity or Seebeck coefficient.", "While one sign of carrier conducts, the coefficient depends on how the relaxation time changes with energy, and not on its length. The second set of values has scattering in proportion to the density of states, which in doped crystals missed measurements by more, nearly always falling short, and sometimes had the wrong sign.", "The highest power factor is sought among the dopings of 10¹⁷ to 10²¹ per cm³ that give the coefficient the carriers' own sign, and leave the Fermi level within 0.5 eV of the gap.", "Doping only moves the Fermi level in the static crystal's bands, which is crude at 10²¹ per cm³. Phonon drag and polarons are left out, and whether the crystal can be so doped or so heated isn't calculated.", "The remaining notes are on the crystal's structure and ground state.", "The gap in r²SCAN+rVV10 is typically 20 to 30% too narrow, by our tests."], "caution": "Some of these results are doubtful; see the notes after them.", "values": {"net_doping_per_cm3": [1e+18, 1e+19, 1e+20, 1e+21], "seebeck_coefficient_microvolt_per_K": {"300 K": [-547, -350, -160, -42], "600 K": [-626, -428, -234, -72], "900 K": [-672, -473, -277, -96]}, "seebeck_coefficient_with_scattering_by_density_of_states_microvolt_per_K": {"300 K": [-504, -309, -135, -34], "600 K": [-588, -390, -197, -51], "900 K": [-633, -435, -240, -67]}, "seebeck_coefficient_by_axis_microvolt_per_K": {"best conducting": {"300 K": [-550, -353, -162, -40], "600 K": [-628, -430, -235, -68], "900 K": [-671, -472, -276, -92]}, "second": {"300 K": [-519, -323, -141, -71], "600 K": [-625, -428, -240, -110], "900 K": [-692, -494, -301, -130]}, "third": {"300 K": [-543, -345, -144, -34], "600 K": [-604, -406, -210, -73], "900 K": [-654, -456, -261, -102]}}, "conductivity_over_relaxation_time_1e18_per_ohm_m_s": {"300 K": [0.041, 0.4, 3.8, 28], "600 K": [0.035, 0.35, 3.3, 26], "900 K": [0.031, 0.31, 3.0, 24]}, "conductivity_over_relaxation_time_by_axis_1e18_per_ohm_m_s": {"best conducting": {"300 K": [0.11, 1.0, 10, 75], "600 K": [0.092, 0.91, 8.9, 70], "900 K": [0.081, 0.81, 7.9, 63]}, "second": {"300 K": [0.0095, 0.093, 0.77, 5.7], "600 K": [0.0071, 0.07, 0.66, 6.3], "900 K": [0.0065, 0.065, 0.64, 6.4]}, "third": {"300 K": [0.0075, 0.075, 0.7, 3.1], "600 K": [0.0057, 0.056, 0.53, 3.1], "900 K": [0.0045, 0.045, 0.43, 3.1]}}, "fermi_level_above_the_conduction_band_bottom_eV": {"300 K": [-0.1, -0.04, 0.03, 0.21], "600 K": [-0.26, -0.14, -0.01, 0.21], "900 K": [-0.44, -0.26, -0.07, 0.19]}, "conductivity_mass_in_electron_masses": {"300 K": [0.69, 0.7, 0.74, 1.0], "600 K": [0.81, 0.81, 0.84, 1.1], "900 K": [0.92, 0.92, 0.95, 1.2]}, "seebeck_mass_in_electron_masses": {"300 K": [1.5, 1.5, 1.4, 1.4], "600 K": [1.4, 1.4, 1.4, 1.2], "900 K": [1.3, 1.3, 1.3, 1.1]}, "highest_power_factor_over_relaxation_time_1e10_W_per_m_K2_s": {"300 K": 9.8, "600 K": 21, "900 K": 30}, "doping_at_that_power_factor_per_cm3": {"300 K": 9e+19, "600 K": 3e+20, "900 K": 4e+20}, "seebeck_coefficient_at_that_power_factor_microvolt_per_K": {"300 K": -169, "600 K": -159, "900 K": -171}, "gap_of_these_bands_eV": 2.67}, "structure": {"cell": {"a": 6.059, "b": 14.215, "c": 7.785, "beta": 105.29}, "sites": [["Na", "4e", 0.2471, 0.2098, 0.0674], ["Ba", "4e", 0.3319, 0.5816, 0.7266], ["Sb", "4e", 0.127, 0.5976, 0.1656], ["S", "4e", 0.1946, 0.0421, 0.8581], ["S", "4e", 0.2414, 0.7175, 0.3924], ["S", "4e", 0.2866, 0.1199, 0.3901]], "relaxed_in": "r²SCAN+rVV10", "starting_structure": "a measured one from the Crystallography Open Database"}, "ground_state": {"method": "r²SCAN+rVV10", "program": "dft", "energy_above_hull_meV_per_atom": 0, "magnetic_order": "none"}, "notes_on_the_results": {"notes": ["The bands are r²SCAN's, corrected by a fit to HSE06's own levels at 34 k-points. Near the edges the fit misses a point that is left out of it by about 2 meV, on average.", "The bands have a gap of 2.67 eV, against a gap of 2.25 eV in r²SCAN with spin–orbit coupling.", "The sums count the calculated bands' states within 1.2 eV of the band edges, with BoltzTraP2's limit on the Fermi function's argument (fd._FD_XMAX) set to 60. For the second set, our script finds the mean squared velocity at each energy in bins of 0.005 meV, on up to eight randomly shifted k-meshes.", "BoltzTraP2 interpolated the bands from 441 k-points that symmetry leaves distinct, and misses further points near the edges by about 1 meV. The crystal's lattice planes lie up to 14.2 Å apart, so each k-point near a band edge was put on a line of 16 across the zone, at right angles to those planes. As a check, the sums were repeated with lines of half as many, and with a Fourier series that is smoother from one line to the next, each time with other random shifts. That changes the given tables of Seebeck coefficients and conductivities by 4% or less, with a coefficient's size taken as at least 86 μV/K and at most 500.", "The values without an axis are for grains of all orientations side by side. In so low a symmetry the axes are the conductivity's principal ones, which are found anew at each doping and temperature. It can conduct under 5% as well along the third as it does at best, so the coefficient there is of little use."]}, "run_times": {"this_property": ["r²SCAN single point (24 atoms, 20 k-points): 15 s on 4 vCPUs (AMD EPYC).", "r²SCAN single point (24 atoms, 72 k-points): 23 s on 16 vCPUs (AMD EPYC).", "r²SCAN single point with band energies, 3 runs (24 atoms, 20 k-points): from 11 s (bands at 15 k-points) to 26 s (bands at 50 k-points) on 16 vCPUs (AMD EPYC), summing to 51 s.", "r²SCAN+SOC single point with band energies, 5 runs (24 atoms, 20 k-points): from 21 s (bands at 3 k-points) to 2.7 min (bands at 68 k-points) on 16 vCPUs (Intel Xeon), summing to 7.9 min.", "Gaussian-process model of a hybrid's correction to the bands, 3 runs: 1 to 2 s each on 4 vCPUs (Intel Xeon), summing to 4 s.", "HSE06+SOC single point with band energies, 4 runs (24 atoms, 6 k-points, light settings): from 86 s to 3.2 min (both of those: bands at 6 k-points) on 32 vCPUs (Intel Xeon), summing to 9.8 min.", "r²SCAN+SOC single point with band energies, 5 runs (24 atoms, 20 k-points, bands at 63 k-points): 95 s to 8.1 min each on 16 vCPUs (Intel Xeon), summing to 19 min.", "BoltzTraP2, band interpolation and Boltzmann transport, 3 runs (24 atoms, 20 bands): from 17 s (237 irreducible k-points) to 25 s (441 irreducible k-points) on 4 vCPUs (AMD EPYC), summing to 66 s.", "Together these used 13 vCPU-hours."]}}